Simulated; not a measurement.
{"formula": "Cu2Mg3(PO4)3", "space_group": "C2/c", "property": "orbital make-up of the electronic states", "method": {"name": "r²SCAN+U (U = 3 eV on Cu), with Löwdin's projections of the states", "program": "our DFT code", "known_error": "In our tests on eleven compounds of Cr to Ni, VASP's U, which acts on other orbitals than our DFT code's, gave the d states 1 to 9 points more of the valence edge, in one made the lowest empty state another band's, and moved the d states' centre up by up to 0.4 eV and the anion's p down by up to 0.6 in the five where those were compared, while another choice of orbitals often changes a share by 10 to 60% of itself."}, "notes": ["Our DFT code projects the states on free atoms' orbitals, made orthogonal by Löwdin's method, and our own script averages over energy, so counts and shares are approximate.", "A shell's centre is the mean energy of the middle 80% of its filled states, over all its element's atoms, and its marks are the means around their 10% and 90% points. Its count includes its share of the bonds, so a formally empty shell has one too.", "What a shell has below the lowest energy that is counted, as in the 2s bands of N, O and F, is left out, so its count can be short.", "Energies are from the valence-band top, and states are counted down to −12 eV. A shell may have gaps between its marks, so its centre is a mean and needn't be a level. Weight in a distant band can pull a mark far out, and the centre too.", "The U lowers the filled states of the shell that it acts on and raises the empty ones, so these figures depend on its size.", "The shares of the highest filled and the lowest empty state are means over any states that are degenerate with them. Those within 0.3 eV can differ, since a flatter band nearby can outweigh that state.", "The rest of the states lies in shells that aren't named, such as most elements' outer s, or in no orbital, as between the atoms. Most metals' empty p shells aren't projected on, so their neighbours' counts and shares take in part of that weight.", "The remaining notes are on the crystal's structure and ground state.", "In our tests on ten oxides and oxychlorides of divalent Cu, the gap in r²SCAN with a U missed measured ones by 0.4 eV on average, and was from 1.0 too narrow to 0.4 too wide.", "r²SCAN+U can choose the wrong magnetic order, or give one to a crystal that really has none."], "caution": "The crystal's structure or ground state is in some doubt; see the notes after the results.", "structure": {"cell": {"a": 11.715, "b": 12.591, "c": 6.458, "beta": 114.13}, "sites": [["Cu", "4a", 0, 0, 0], ["Cu", "4e", 0, 0.4975, 0.25], ["Mg", "4e", 0, 0.7418, 0.25], ["Mg", "8f", 0.2136, 0.1579, 0.6215], ["P", "4e", 0, 0.2925, 0.25], ["P", "8f", 0.2334, 0.1149, 0.1242], ["O", "8f", 0.0376, 0.2258, 0.4652], ["O", "8f", 0.1022, 0.3745, 0.259], ["O", "8f", 0.1245, 0.3931, 0.823], ["O", "8f", 0.1631, 0.167, 0.8911], ["O", "8f", 0.1775, 0.0023, 0.115], ["O", "8f", 0.2207, 0.1815, 0.3111]], "relaxed_in": "r²SCAN+U (U = 3 eV on Cu)", "starting_structure": "a guess, made by putting other elements into another crystal's structure, and relaxing or resizing it with learned potentials"}, "values": {"filled_shells": {"Cu 3d": {"electrons_per_atom": 9.5, "centre_eV": -2.95, "lower_mark_eV": -6.0, "upper_mark_eV": -0.9}, "P 3p": {"electrons_per_atom": 1.0, "centre_eV": -6.54, "lower_mark_eV": -7.7, "upper_mark_eV": -4.0}, "O 2p": {"electrons_per_atom": 5.2, "centre_eV": -4.27, "lower_mark_eV": -7.7, "upper_mark_eV": -1.8}}, "shares_within_0.3_eV_of_the_valence_band_top_percent": {"Cu 3d": 71, "O 2p": 17, "P 3p": 1, "the rest": 12}, "shares_within_0.3_eV_of_the_conduction_band_bottom_percent": {"Cu 3d": 65, "O 2p": 28, "P 3p": 1, "the rest": 6}, "shares_of_the_highest_filled_state_percent": {"Cu 3d": 72, "O 2p": 17, "P 3p": 1, "the rest": 10}, "shares_of_the_lowest_empty_state_percent": {"Cu 3d": 65, "O 2p": 28, "P 3p": 1, "the rest": 6}}, "ground_state": {"method": "r²SCAN+U", "program": "our DFT code", "energy_above_hull_meV_per_atom": 0, "magnetic_order": "antiferromagnetic", "kind_of_order_is_decided_in_this_method": false}, "notes_on_the_results": {"notes": ["The remaining notes are on the crystal's structure and ground state.", "Learned potentials relaxed some other structures of this formula and put them higher, and DFT didn't calculate them, so one may still be lower.", "The magnetic order is undecided, since the lowest states are too close to rank with confidence.", "The electrons with a U may settle in several states, and this is the lowest that a search found in this cell."]}, "run_times": {"this_property": ["Our DFT code, r²SCAN+U single point with density of states (40 atoms, 45 k-points, 490-point k-mesh for the density of states, spin-polarised): 13 min on 16 vCPUs (AMD EPYC)."]}}